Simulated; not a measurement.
{"step": "SiH3N(CH3)2* → SiH2N(CH3)2* + H*", "covered_by": "Si*, 25 in the cell, or 15.8 a nm²", "face": "PtSi(011)", "about": "Part of a network of reactions for the thermal atomic layer deposition of PtSi on itself. The slab was cut from the crystal at rev-vdW-DF2's lattice (a = 5.657, b = 3.626, c = 5.967 Å), and is 8.2 Å thick, with its lowest 50% of atoms held and Si outermost. In rev-vdW-DF2 it had the lowest surface energy of 37 endings of 9 low-index faces that aren't polar, each in its smallest cell, at chemical potentials midway between those of the film's equilibria with its two neighbouring solids. In rev-vdW-DF2's tests of this slab with Cl, CO and an adatom, a finer k-mesh than the energies' moved an energy of adsorption by up to 0.02 eV (1.4%), and more held layers by 0.11 eV (9.7%), where the percentages are of those energies' mean size.", "method": "Plane-wave PAW DFT in our DFT code. rev-vdW-DF2 made the structures and vibrations, from starts that learned potentials proposed, and r²SCAN+rVV10, optB88-vdW and RPBE are single points on those structures. optB88-vdW is close kin to rev-vdW-DF2, so their agreement shows little. RPBE has no dispersion, so it binds large fragments too weakly, to the slab and to each other. A star marks what is adsorbed. Energies are electronic, with no zero-point energy unless they say so. PET-MAD ran with D3 dispersion. The slab is Pt48Si48, with its lowest 48 atoms held, in a cell of 1.58 nm² by 27.5 Å, with a dipole correction. Its k-mesh is 2×2 shifted for structures and 2×2 shifted for energies, which are extrapolated from a Gaussian smearing of 0.2 eV. Each energy had a search for lower electronic states. rev-vdW-DF2's also tested for a magnet, and the other methods have spin only where it found one. In a bond or a structure the slab's atoms are marked (s) and the layer's (l), and z is from the slab's highest atom under the layer alone. Atoms count as bonded within 1.22 times the sum of their covalent radii plus 0.1 Å, and hollows of different stacking aren't told apart. Wavenumbers are with the slab held still, so by the reduced mass the stretch of a bond to one of its atoms is too low, by up to about half where that atom is much the lighter. The layer is held still too, so the stretch of a heavy atom's bond to one of its light atoms can be several times too low. The layer serves as the surface. Its atoms stay near their places in the lowest arrangement found in which all touch the slab, and none of the slab's moves by over about 1.8 Å. Each energy is taken against that layer alone. Whatever the equation names is added to the whole layer. Whether such a layer would form, or last at a process's temperature, isn't tested here. Each reactant and product is at its lowest found, in a cell of its own with the whole layer. But SiH3N(CH3)2* was sought by landing the free molecule, so a lower form may lie behind a barrier. A path may pass through such a form, and the values still count from the given one.", "the_layer_alone_in_rev-vdW-DF2": {"copies_by_their_bonds": {"Si to 1 Pt and 1 Si": 13, "Si to 1 Si": 7, "Si to 1 Pt and 2 Si": 2, "Si to 2 Pt and 1 Si": 2, "no bond to the slab": 1}, "contacts_of_bonding_length_between_copies": {"Si–Si": 39}, "it_rebuilds_the_face": "It moves atoms of the slab by up to about 0.8 Å."}, "search": "The learned potential PET-MAD began 18 scans and 40 guesses with the bonds half made, and refined the lowest. DFT tried 2 of its lowest paths, and a lower one may exist. Moves between sites are taken to be faster than the step.", "known_errors": ["Against 15 barriers of small molecules on Ru, Rh, Ir and NiAl, derived from measurements (three are those of functionals that match molecular beams, one of them RPBE), the mean absolute error was 0.41 eV (46% of the mean size) in rev-vdW-DF2, 0.50 (55%) in r²SCAN+rVV10, 0.35 (39%) in optB88-vdW and 0.16 (18%) in RPBE. On average rev-vdW-DF2 put the 7 from the gas 0.56 eV (77%) too low, the 5 splittings on the surface 0.29 eV (31%) too low and the 3 recombinations 0.28 eV (22%) too high. In rev-vdW-DF2, 29 differences between them of over 0.2 eV (0.87 on average) were 58% off, and 86% had the right sign. So rev-vdW-DF2 missed our pass mark (0.2 eV and 25%, with differences under 50% off and 85% right in sign). RPBE met it. Trends between faces are barely tested. No measured case had a halogen, a precursor or a large ligand, or was on Mo or a silicide.", "That check is of clean faces. Among spectators only two values were checked, water's binding among O on Ru and CO's barrier to burning among O on Rh (with 0.44 of a layer, against the measured 0.5), and the mean absolute error was 0.18 eV (20% of the mean size) in rev-vdW-DF2, 0.33 (37%) in r²SCAN+rVV10, 0.18 (21%) in optB88-vdW and 0.27 (30%) in RPBE. These are too few for a pass.", "A lower arrangement may exist. A fragment that is no step's reactant has seldom had such a start.", "Of 161 random states and tops on covered faces, a search twice as long from another seed found one lower by over 0.1 eV for 29 (18%), by 1.12 eV at most, and only a higher one for 25. It found one for 1 of the 2 that had none.", "In 14 random cases with no spin in the narrower cells, VASP's r²SCAN+rVV10 gave the saddles' heights over their two ends within 0.008 eV of this program's on average (1.0% of their mean size), and 0.04 eV at worst."], "outcome": "The top is a saddle that was converged on DFT's forces, with a negative curvature along its mode. DFT relaxations from its two sides gave the structures before and after it. Those could stop at 0.05 eV/Å, so either may be a shelf and no true minimum.", "top_above_the_reactants_eV": {"covered": {"rev-vdW-DF2": 0.74, "r²SCAN+rVV10": 0.75, "optB88-vdW": 0.8, "RPBE": 0.86, "range": "0.12 eV, 15% of their mean size (0.06 eV without RPBE)"}, "clean": {"rev-vdW-DF2": 0.34, "r²SCAN+rVV10": 0.34, "optB88-vdW": 0.42, "RPBE": 0.47}}, "top_above_the_free_molecule_eV": {"covered": {"rev-vdW-DF2": -0.28, "r²SCAN+rVV10": -0.41, "optB88-vdW": -0.4, "RPBE": 0.95, "range": "1.36 eV, 267% of their mean size (0.13 eV without RPBE)", "signs": "differ, but only by RPBE's"}, "clean": {"rev-vdW-DF2": -1.05, "r²SCAN+rVV10": -1.29, "optB88-vdW": -1.0, "RPBE": 0.17}}, "rise_of_the_top_from_the_clean_face_eV": {"rev-vdW-DF2": 0.77, "r²SCAN+rVV10": 0.88, "optB88-vdW": 0.61, "RPBE": 0.78, "range": "0.27 eV, 36% of their mean size (0.27 eV without RPBE)", "signs": "agree"}, "rates": {"about": "By transition-state theory, at kT/h over the highest in free energy of the top and the two sides, with no tunnelling, diffusion or count of equivalent paths. Where two fragments meet, a constant is per site, and is to be multiplied by both coverages. The adsorbate's atoms vibrate harmonically on a rigid slab, with imaginary modes and those under 50 cm⁻¹ raised to that, which understates the entropy of what is loosely bound. They leave out the layer's own vibrations and the entropy of its arrangements. The products apart have no energy here, so no rise to them is counted.", "°C": [200, 300, 400], "forward": {"rev-vdW-DF2_zero_point_change_to_the_top_eV": -0.12, "rev-vdW-DF2_prefactor_over_the_top_at_300_°C_per_s": "1.5e+12", "log10_rate_constant_per_s": {"rev-vdW-DF2": [5.5, 6.7, 7.6], "r²SCAN+rVV10": [5.4, 6.6, 7.5], "optB88-vdW": [4.9, 6.2, 7.2], "RPBE": [4.3, 5.7, 6.7], "range": [1.2, 1.0, 0.9], "range_without_RPBE": [0.6, 0.5, 0.4]}}, "from_the_gas": {"about": "Of an ideal gas that is trapped at every collision, and then either leaves or takes this step, on 15 sites a nm².", "collisions_per_site_and_s_at_10_Pa": [9300.0, 8500.0, 7800.0], "log10_chance_per_collision": {"rev-vdW-DF2": [-2.6, -3.1, -3.3], "r²SCAN+rVV10": [-1.2, -1.9, -2.4], "optB88-vdW": [-1.3, -2.0, -2.5], "RPBE": [-15.6, -13.8, -12.5], "range": [14.4, 11.9, 10.1], "range_without_RPBE": [1.4, 1.2, 0.9]}}}, "in_rev-vdW-DF2": {"apart": {"SiH3N(CH3)2*": "N to 1 Si", "H*": "H to 1 Si"}, "along_the_path": {"before": {"eV_against_the_top_on_the_structures_mesh": -0.75, "parting_Si10–H13_Å": 1.48, "bonded": "N to 1 Si"}, "top": {"eV_against_the_top_on_the_structures_mesh": 0.0, "parting_Si10–H13_Å": 1.72, "bonded": "N to 1 Si; Si to 1 Si; H to 1 Si"}, "after": {"eV_against_the_top_on_the_structures_mesh": -0.77, "parting_Si10–H13_Å": 2.81, "bonded": "N to 1 Si; Si to 1 Si; H to 1 Si"}}, "at_the_top": {"bonds_to_the_slab_Å": {"N5–Si(l)": [1.94], "Si10–Si(l)": [2.92], "H13–Si(l)": [1.78]}, "own_bonds_Å": {"C1–N5": 1.5, "N5–C6": 1.5, "N5–Si10": 1.94, "Si10–H11": 1.51, "Si10–H12": 1.51, "Si10–H13": 1.72}, "bader_charge_e": -0.45, "bader_charges_e": {"C1": 0.27, "N5": -1.48, "C6": 0.28, "Si10": 1.97}, "work_function_eV": {"the_layer_alone": 4.58, "with_it": 3.95}, "wavenumbers_cm-1": "386i 71 108 136 198 217 231 253 282 306 347 420 465 533 656 755 788 865 893 947 989 1081 1096 1152 1198 1387 1413 1423 1432 1443 1449 2034 2052 2929 2932 3003 3009 3026 3036", "structure_Å": "C1 0.00 0.00 4.86; H2 0.88 -0.22 4.24; H3 0.17 -0.36 5.88; H4 -0.17 1.09 4.87; N5 -1.20 -0.69 4.28; C6 -2.37 -0.43 5.18; H7 -3.27 -0.89 4.76; H8 -2.17 -0.86 6.17; H9 -2.53 0.66 5.28; Si10 -0.89 -2.59 4.15; H11 -2.33 -3.04 4.29; H12 -0.30 -2.83 5.51; H13 0.55 -2.38 3.22; Si(l) -1.55 -0.04 2.48; Si(l) -0.79 -3.92 1.54; Si(l) 1.86 -2.00 2.09"}}, "notes": ["SiH3N(CH3)2* is taken as it lands from the gas, with no full bond from its Si to the slab. A form with one may be much lower, and may be the one in which it lands on another face.", "The two faces' tops are bound in unlike ways, so their difference includes a change of path."], "doubts": ["Some of these results are doubtful; see the notes after them."], "notes_on_the_results": {"doubts": ["SiH3N(CH3)2* moves distant atoms of the slab or the layer by up to 0.65 Å, so its energy may include a change of the face itself.", "H* moves distant atoms of the slab or the layer by up to 0.87 Å, so its energy may include a change of the face itself.", "In rev-vdW-DF2 1 of 5 starts of H* didn't stay as they were. The lowest of those moved an atom of the surface by 1.7 Å, 0.22 eV below the given state, which may be short-lived.", "The top moves distant atoms of the slab or the layer by up to 0.7 Å, so its energy may include a change of the face itself."]}, "run_times": ["a search for a fragment's layers with the learned potential PET-MAD (124 atoms): 2,722 s on 16 vCPUs (AMD EPYC).", "anneals by molecular dynamics, and relaxations with a learned potential, and not DFT (121 atoms): 119 s on one shared H100.", "relaxations with a learned potential, and not DFT (121 atoms): 1 s on one shared H100.", "rev-vdW-DF2 relaxation of a slab in our DFT code, 5 runs (121 atoms): 131 to 180 s each on 16 vCPUs (AMD EPYC).", "rev-vdW-DF2 single point on a slab in our DFT code, with a search for lower electronic states, 4 runs (121 to 134 atoms): 43 to 455 s each on 16 vCPUs (AMD EPYC, Intel Xeon).", "a search for a fragment's poses with the learned potential PET-MAD (134 atoms): 968 s on 16 vCPUs (Intel Xeon).", "a search for a step's saddles with the learned potential PET-MAD (134 atoms): 1,884 s on 16 vCPUs (Intel Xeon).", "rev-vdW-DF2 search for a saddle and its ends in our DFT code, with the learned potential PET-MAD choosing the steps (134 atoms): 971 s on 16 vCPUs (AMD EPYC).", "r²SCAN+rVV10 single point on a slab in our DFT code, with a search for lower electronic states, 2 runs (121 to 134 atoms): 317 to 398 s each on 16 vCPUs (Intel Xeon).", "optB88-vdW single point on a slab in our DFT code, with a search for lower electronic states, 2 runs (121 to 134 atoms): 41 to 150 s each on 16 vCPUs (AMD EPYC, Intel Xeon).", "RPBE single point on a slab in our DFT code, with a search for lower electronic states, 2 runs (121 to 134 atoms): 62 to 74 s each on 16 vCPUs (Intel Xeon).", "rev-vdW-DF2 force constants of an adsorbate by finite differences in our DFT code, 3 runs (134 atoms): 487 to 705 s each on 16 vCPUs (AMD EPYC)."]}